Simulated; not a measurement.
{"formula": "Ba2SrAl2Si2", "space_group": "Immm", "property": "optical response and colour of a metal", "method": {"name": "r²SCAN", "program": "dft", "known_error": "In our tests on 21 metals, its reflectance near 633 nm missed the measured one by 4 percentage points in the median, but by 19 to 28 in copper, TiN and AuAl₂, and in an earlier test by 38 in VN."}, "notes": ["The spectrum is that of independent particles, without local fields or spin–orbit coupling. The free electrons' damping isn't calculated, but taken as 0.1 eV. The transitions between bands are smeared by 0.1 eV, and their lifetimes, which would smooth peaks and dips, are left out.", "A reflectance is a flat surface's at normal incidence, and the colour is that of its mirror reflection in daylight. They and ε are means over polarisations. The film is free-standing and has that mean ε, and the sunlight is AM1.5G. The sphere is far smaller than the wavelength, and a value for a range is a mean over photon energy.", "The lowest plasmon is taken as the first energy at which ε₁ rises through zero with an ε₂ under 2, or under 5 if that zero is sharp. The strongest peak of energy loss can lie far higher. Over 8 eV ε₁ often grazes zero, so the plasmon can be many eV wide, and another zero could have counted. Its energy hasn't been tested against measurement."], "structure": {"cell": {"a": 4.265, "b": 4.972, "c": 19.987}, "sites": [["Ba", "4i", 0, 0, 0.184], ["Sr", "2b", 0, 0.5, 0.5], ["Al", "4j", 0.5, 0, 0.4363], ["Si", "4i", 0, 0, 0.3689]], "relaxed_in": "r²SCAN", "starting_structure": "a calculated one from the Open Quantum Materials Database"}, "values": {"unscreened_plasma_energy_of_free_electrons_eV": 2.15, "least_unscreened_plasma_energy_over_polarisations_eV": 0.63, "polarisation_of_plasmon_and_onset": "along a", "lowest_plasmon_eV": 10.87, "interband_onset_eV": null, "reflectance_percent": {"450 nm": 44, "550 nm": 40, "633 nm": 43, "650 nm": 43}, "permittivity_at_633_nm": {"ε1": 7.3, "ε2": 14}, "interband_ε2": {"0.5 eV": 5.3, "0.75 eV": 12, "1 eV": 10, "1.25 eV": 12, "1.5 eV": 11, "2 eV": 14, "3 eV": 13, "5 eV": 6.4}, "colour_CIELAB": {"L*": 70, "a*": 3, "b*": -3, "C*": 4}, "sunlight_absorbed_by_an_opaque_piece_percent": 59, "daylight_through_a_10_nm_film_percent": 33, "width_of_hyperbolic_range_eV": 0.27, "absorption_of_a_small_sphere_in_water_um2_per_um3": {"400 to 700 nm": 13, "700 to 1350 nm": 4.7}, "mean_interband_ε2_from_800_to_2500_nm": 11}, "ground_state": {"method": "r²SCAN", "program": "dft", "energy_above_hull_meV_per_atom": 1, "magnetic_order": "none"}, "notes_on_the_results": {"notes": ["The free electrons' plasma energy is 2.15 eV (3.0 along a, 2.1 along b and 0.6 along c). The plasmon is given for light polarised along a, where the crystal conducts best. That polarisation's ε₁ first rises through zero at 0.66 eV, but with an ε₂ of 6.5 that is too damped to count as a plasmon. The lowest zero that is sharp, or has little loss, is the plasmon at 10.87 eV.", "Up to 8 eV, the mean ε₂ of the transitions between bands has local peaks of 15 at 1.9 eV and 14 at 2.8 eV. For light polarised along a, the ε₂ of the transitions between bands is already over 1 at 0.3 eV, the lowest energy that is looked at, so no onset is given. A clear window, in which it stays under 1 just above the plasmon, is looked for only where the plasmon lies under 5 eV.", "At 633 nm, by axis, ε is 5.2 + 18i along a, 8.8 + 11i along b and 7.8 + 14i along c. Depending on the polarisation, it reflects 48% along a, 38% along b and 43% along c, a contrast of 11 points by the unrounded values.", "The absorption of a small sphere of it in water has no strong, clear peak between 0.5 and 5 eV, but rises to 85 μm² per μm³ by 5 eV. The sphere's plasmon needs ε₁ near −3.5 and a small ε₂.", "From 0.3 eV, the lowest energy that is looked at, to 0.57 eV the crystal is hyperbolic: ε₁ is negative for one polarisation and positive for another, and in both larger in size than ε₂. The loss matters least at 0.37 eV, where ε is −44 + 18i along a, −16 + 16i along b and 26 + 6.1i along c. Its upper end is set by the negative ε₁, and just beyond it ε is −6.2 + 6.8i along a."]}, "run_times": {"this_property": ["r²SCAN single point with independent-particle optics (7 atoms, 320 k-points, 73 empty bands, k·p interpolation between the k-points): 15 min on 4 vCPUs (AMD EPYC)."]}}